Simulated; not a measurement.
{"formula": "CaInGaBi", "space_group": "Pmmm", "property": "Bader charges", "method": {"name": "r²SCAN+rVV10, with Bader's analysis of the density", "program": "our DFT code", "known_error": "In our tests on over 100 crystals, our DFT code's and VASP's mean charges of an element differed by 0.01 e in the median, and by about 0.3 e at most, in perchlorates, where our DFT code's match a calculation with all the electrons."}, "notes": ["A Bader charge is not an oxidation state: in a salt it's usually smaller, and in an alloy it also counts how the atoms share the space.", "Our own script averages the atoms' charges, and gives any maximum of the density on a bond between two like atoms of a non-metal or metalloid to those atoms.", "Electrons between the atoms, as in an electride, count as an atom's unless the density has a maximum there.", "The values leave out spin–orbit coupling."], "structure": {"cell": {"a": 4.503, "b": 4.639, "c": 4.91}, "sites": [["Ca", "1a", 0, 0, 0], ["In", "1g", 0, 0.5, 0.5], ["Ga", "1d", 0.5, 0, 0.5], ["Bi", "1f", 0.5, 0.5, 0]], "relaxed_in": "r²SCAN+rVV10", "starting_structure": "a calculated one from the Alexandria database"}, "values": {"mean_charges_e": {"Ca": 1.33, "In": -0.15, "Ga": -0.35, "Bi": -0.83}, "mean_basin_volumes_Å3": {"Ca": 14.4, "In": 27.6, "Ga": 25.4, "Bi": 35.2}}, "ground_state": {"method": "r²SCAN+rVV10", "program": "our DFT code", "energy_above_hull_meV_per_atom": 123, "magnetic_order": "none"}, "run_times": {"this_property": ["Our DFT code, r²SCAN+rVV10 single point with Bader charges (4 atoms, 2,000 k-points): 12 s on 16 vCPUs (AMD EPYC)."]}}